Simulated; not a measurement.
{"formula": "Sr2YAg5S6", "space_group": "C2/m", "property": "point defect", "of": {"defect": "interstitial H"}, "method": {"name": "HSE06 supercell at one k-point, with the atoms held where r²SCAN left them after a search in PBEsol, and corrected for its size", "program": "VASP 6.6.1, with our DFT code for the band gap and the permittivities, and pydefect 0.10.1 for the correction", "known_error": "Hydrogen's levels were 0.09 eV from measured ones on average in eight semiconductors."}, "notes": ["Charges from +1 to −1 were calculated, in a supercell of 70 atoms whose images lie 11.2 Å apart. There, at one mean-value k-point, away from Γ, VASP relaxed twelve defect structures with PBEsol, and then, with r²SCAN, the best at each charge that the defect held. A relaxation stops, often at its first step in the second functional, once it is predicted to gain under 4 meV more in the first or 8 meV in the second, and that gain is counted. One that runs out of steps may have up to 50 meV left. The size correction (after Kumagai and Oba) uses a static permittivity of 13.9 to 15.1 by axis.", "Only its likeliest places were calculated, so a lower one may have been missed. Only the nearest neighbours are listed, so longer bonds may be left out.", "The remaining notes are on the crystal's structure and ground state.", "r²SCAN puts Cu's and Ag's filled d levels too high, so such a compound's gap is typically 0.6 to 1.1 eV too narrow, and can close."], "values": {"host_band_gap_eV": 2.29, "stable_charges": [1, -1], "transition_levels": [{"charges": "+1/-1", "above_valence_band_eV": 1.55, "below_conduction_band_eV": 0.74}]}, "structure": {"cell": {"a": 13.724, "b": 4.048, "c": 11.226, "beta": 96.6}, "sites": [["Ag", "2a", 0, 0, 0], ["Ag", "4i", 0.0122, 0, 0.2509], ["Ag", "4i", 0.3479, 0, 0.0415], ["Sr", "4i", 0.2568, 0, 0.6953], ["Y", "2d", 0, 0.5, 0.5], ["S", "4i", 0.1289, 0, 0.4504], ["S", "4i", 0.1579, 0, 0.1135], ["S", "4i", 0.3998, 0, 0.271]], "relaxed_in": "r²SCAN", "starting_structure": "a calculated one, made by putting other elements into a structure from the Materials Project or the Crystallography Open Database and relaxing it with the learned potential PET-OMat"}, "ground_state": {"method": "r²SCAN", "program": "our DFT code", "energy_above_hull_meV_per_atom": 0, "magnetic_order": "none"}, "notes_on_the_results": {"notes": ["VASP then ran HSE06 on three of the defect's structures and on the perfect cell, with the atoms held. Those are the states that were stable in r²SCAN or might become so, and the hybrid hasn't tested any other charge. The valence-band top is the perfect cell's highest level, moved by r²SCAN's step from its k-point to the true top, and the gap of 2.3 eV is HSE06's by our DFT code.", "As the Fermi level rises through the gap, the defect's charge goes from +1 to −1. (+1/−1) lies 1.55 eV above the valence-band top and 0.74 eV below the conduction-band bottom. It takes more than one electron at once (negative U), and there the charge 0 lies 0.45 eV higher.", "Counting from the valence-band top, the study from r²SCAN's energies, in the same gap, has (+1/−1) at 1.52 eV.", "At a charge of +1, it has 1 S at 1.35 Å, and 2 Ag atoms have moved 0.7 to 0.9 Å away from it. At a charge of −1, it has 3 Ag at 1.91 to 1.97 Å."]}, "run_times": {"this_property": ["Our DFT code, r²SCAN single point (14 atoms, 36 k-points): 16 s on 4 vCPUs (Intel Xeon Platinum 8488C).", "Our DFT code, HSE06 single point with band energies (14 atoms, 36 k-points, bands at 2 k-points): 69 s on 16 vCPUs (AMD EPYC).", "Our DFT code, r²SCAN single point with band energies (14 atoms, 96 k-points, bands at 4 k-points): 42 s on 4 vCPUs (Intel Xeon).", "Our DFT code, r²SCAN DFPT Γ-point phonons, permittivity and Born charges with their ground state (14 atoms, 60 k-points, further k-points of its own for the field's response): 82 s on 16 vCPUs (AMD EPYC).", "pydefect, finite-size charge corrections, 14 runs: 2 to 3 s each on 4 vCPUs (AMD EPYC), summing to 33 s.", "Its runs, timed or not, include those on the perfect crystal, and the semilocal search for the defect's structures."]}}